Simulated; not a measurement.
{"formula": "Fe3V2W(PO4)6", "space_group": "R3", "property": "Bader charges", "method": {"name": "r²SCAN+U (U = 2.5 eV on Fe, 1 eV on V and 3 eV on W), with Bader's analysis of the density", "program": "our DFT code", "known_error": "In our tests on over 100 crystals, our DFT code's and VASP's mean charges of an element differed by 0.01 e in the median, and by about 0.3 e at most, in perchlorates, where our DFT code's match a calculation with all the electrons."}, "notes": ["Sites are numbered by element in the order of the structure's list, and are given only where an element's atoms differ by 0.05 e or more.", "A Bader charge is not an oxidation state: in a salt it's usually smaller, and in an alloy it also counts how the atoms share the space.", "Our own script averages the atoms' charges, and gives any maximum of the density on a bond between two like atoms of a non-metal or metalloid to those atoms.", "The values leave out spin–orbit coupling.", "The remaining notes are on the crystal's structure and ground state.", "The gap in r²SCAN+U may be too narrow, but a U on Mo or W can also open a gap in a crystal that is really a metal.", "The magnetic orders were compared without spin–orbit coupling, which is strong on W, and can change which is lowest.", "r²SCAN+U can choose the wrong magnetic order, or give one to a crystal that really has none."], "caution": "The crystal's structure or ground state is in some doubt; see the notes after the results.", "structure": {"cell": {"a": 8.618, "c": 20.6}, "sites": [["Fe", "3a", 0, 0, 0], ["Fe", "3a", 0, 0, 0.2128], ["Fe", "3a", 0, 0, 0.4996], ["V", "3a", 0, 0, 0.3567], ["V", "3a", 0, 0, 0.8572], ["W", "3a", 0, 0, 0.7128], ["P", "9b", 0.005, 0.7113, 0.1054], ["P", "9b", 0.0365, 0.3689, 0.271], ["O", "9b", 0.0095, 0.198, 0.667], ["O", "9b", 0.0134, 0.8318, 0.7772], ["O", "9b", 0.0203, 0.1856, 0.2824], ["O", "9b", 0.1366, 0.668, 0.8338], ["O", "9b", 0.1413, 0.6741, 0.711], ["O", "9b", 0.1439, 0.4665, 0.2123], ["O", "9b", 0.1665, 0.4827, 0.5982], ["O", "9b", 0.1673, 0.6843, 0.0983]], "relaxed_in": "r²SCAN+U (U = 2.5 eV on Fe, 1 eV on V and 3 eV on W)", "starting_structure": "a calculated one from the Alexandria database"}, "values": {"mean_charges_e": {"Fe": 2.05, "V": 1.66, "W": 2.98, "P": 3.9, "O": -1.49}, "charges_of_unlike_sites_e": {"O1": -1.41, "O2": -1.46, "O3": -1.52, "O4": -1.51, "O5": -1.51, "O6": -1.51, "O7": -1.52, "O8": -1.52}, "mean_basin_volumes_Å3": {"Fe": 7.5, "V": 11.6, "W": 9.8, "P": 2.8, "O": 15.2}}, "ground_state": {"method": "r²SCAN+U", "program": "our DFT code", "energy_above_hull_meV_per_atom": 61, "magnetic_order": "ferrimagnetic"}, "notes_on_the_results": {"notes": ["The remaining notes are on the crystal's structure and ground state.", "The ground state's band edges weren't searched for again with spin–orbit coupling, so its gap with that may be too wide."]}, "run_times": {"this_property": ["Our DFT code, r²SCAN+U single point with Bader charges (36 atoms, 98 k-points, spin-polarised): 1.9 min on 16 vCPUs (AMD EPYC)."]}}